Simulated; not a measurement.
{"formula": "Pb2PaVO6", "space_group": "P2_1/c", "property": "altermagnetism and spin splitting", "method": {"name": "r²SCAN", "program": "dft", "known_error": "Its classing of a given order agreed with a second analysis for all 137 antiferromagnets in our tests, and r²SCAN overstated the largest splitting by 40% in the one metal that we set against photoemission (Yang et al., arXiv:2405.12575)."}, "notes": ["These values belong to the calculated collinear order, which may well not be the real one, and another order would have others.", "The remaining notes are on the crystal's structure and ground state.", "Few compounds of Pa have been made, so a missing competing phase is likelier than usual.", "r²SCAN can choose the wrong magnetic order, or give one to a crystal that really has none."], "caution": "Some of these results are doubtful; see the notes after them.", "structure": {"cell": {"a": 5.809, "b": 5.769, "c": 10.167, "beta": 123.1}, "sites": [["Pb", "4e", 0.2854, 0.0397, 0.7591], ["Pa", "2a", 0, 0, 0], ["V", "2d", 0.5, 0, 0.5], ["O", "4e", 0.204, 0.1994, 0.4838], ["O", "4e", 0.2978, 0.7127, 0.4892], ["O", "4e", 0.3117, 0.0208, 0.2563]], "relaxed_in": "r²SCAN", "starting_structure": "a calculated one from the Alexandria database"}, "values": {"is_altermagnet": true, "largest_spin_moment_within_a_sphere_μB": 1.48, "wave_type": "d", "mean_splitting_in_the_top_1_eV_of_filled_states_eV": 0.007, "mean_splitting_in_the_bottom_1_eV_of_empty_states_eV": 0.009, "largest_splitting_in_those_filled_states_eV": 0.036, "is_clearly_below_other_sorts_of_order": false, "best_other_order_less_best_altermagnet_meV_per_magnetic_atom": 0.8}, "ground_state": {"method": "r²SCAN", "program": "dft", "energy_above_hull_meV_per_atom": 111, "magnetic_order": "antiferromagnetic", "kind_of_order_is_decided_in_this_method": false}, "notes_on_the_results": {"notes": ["In the calculated order, spins are parallel out to 5.81 Å, and opposed in all of the V–V pairs at 5.84 Å and in all at 5.97 Å. The real crystal's pattern can be another.", "It is an altermagnet, of d-wave type. No translation or inversion takes one spin's atoms to the other's, but a twofold screw rotation does. So the two spins' bands are split, with a sign that changes across two surfaces through Γ. Of the orders that were searched, the best that isn't an altermagnet lies within 1 meV per V of it, which is too close to rank. That compares the best order of each sort on the structure and k-points of the search's rougher runs, and so leaves out what each gains by relaxing. An order that alternates from cell to cell is no altermagnet. For each of the 7 distinct ways to double the cell, the one that is most like this order was also run, with no atom moved from this order's own relaxed structure. The lowest of those, which alternates across the (001) planes, lies 4.5 meV per V higher. The energy that is given for the best other order counts the lowest of the doubled cells too.", "The splittings leave out spin–orbit coupling, and are between each band and the same band of the other spin at its k-point. A mean splitting is over a mesh of 251 k-points that is skewed to keep off the planes where symmetry allows no splitting. The largest splitting found in the top 1 eV of the filled states is 0.036 eV, between −0.14 and −0.10 eV from the valence top, at a point near k = (0.21, 0.21, −0.09). Bands are paired in order of energy, which understates a splitting where they cross. Here k is in the reciprocal axes of the conventional cell.", "The remaining notes are on the crystal's structure and ground state.", "Started from a learned potential's guess instead, DFT relaxes the crystal into another form, with space group C2/m and 14.18 Å³ per atom, which is 3 meV per atom lower.", "Without a U, the gap in r²SCAN of a compound with moments on an open d shell can be several times too narrow."]}, "run_times": {"this_property": ["r²SCAN single point with band energies (20 atoms, 150 k-points, bands at 125 k-points, spin-polarised): 71 s on 16 vCPUs (Intel Xeon).", "r²SCAN single point, 8 runs (spin-polarised): from 20 s (20 atoms, 64 k-points) to 88 s (40 atoms, 32 k-points) on 16 vCPUs, summing to 7.9 min.", "Together these used 2.4 vCPU-hours."]}}